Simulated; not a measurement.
{"material": "amorphous Ge₃₂Se₃₀S₂₈Te₁₀", "family": "selector and phase-change alloys", "design": {"base": "Ge", "second": "Se", "second_percent": 30, "third": "S", "third_percent": 28, "fourth": "Te", "fourth_percent": 10}, "nominal_atomic_percent": {"Ge": 32.0, "S": 28.0, "Se": 30.0, "Te": 10.0}, "method": "One cell of this glass, which learned potentials quenched from the melt and DFT then relaxed. One cell's values scatter about the glass's. The melts were cooled under a load, which was chosen to bring six trial glasses near their measured densities. So fast a quench leaves more disorder than a real glass has, and the composition may really crystallise or unmix. VASP then calculated the cells in r²SCAN+rVV10 at one k-point, without spin. A cell counts as relaxed if no force is over 0.15 eV/Å. A learned potential proposes how the ions follow a strain or a field, and directions in which it slides are pinned. That can leave one cell's modulus a fifth too high. The moduli are Voigt's averages, an upper bound. Neighbours are counted within 0.4 Å of the sum of their covalent radii but not across four-membered rings, and their means are over the atoms. The mean bond length averages each kind of bond's median. The formation energy is from the elements' crystals and molecules, whose runs had their own cutoff and k-meshes, with no correction. The electrons' responses are plain r²SCAN's. The spectrum is of independent electrons on a finer mesh, with the empty bands raised by HSE06's shift. Tauc's line is fitted where α is 100,000 to 400,000 per cm. The index is at 1550 nm, from that spectrum alone. The index leaves out the defects' absorption, below the Tauc gap or under 0.25 eV in r²SCAN. A nearly gapless cell's index can be a fifth from the others'.", "check_against_measurements": {"summary": "Against measurements on chalcogenide films and glasses, this method's mean error, and its root-mean-square error in a change, were: density 3% low and 4% (32 cases, and 1 with no value); Young's modulus 14% low and 20% (32 cases); index 7% high and 11% (18 cases); dielectric constant κ 4% high and 24% (8 cases, and 2 with no value); Tauc gap 22% low and 29% (27 cases). Over amorphous materials of all sorts, they were 1% high and 2% for 50 bond lengths, and 1% high and 13% for 53 coordination numbers. Between like materials the Tauc gap did no better than predicting no change. There were too few cases to judge dielectric constant κ. No formation energy or thermal conductivity was compared.", "properties": {"density": {"bar": "met", "least_change_taken_as_resolved": "10%"}, "Young's modulus": {"bar": "missed, with an error in a change of 20%, against a bar of 13% and 44% for predicting no change", "least_change_taken_as_resolved": "22%"}, "refractive index": {"bar": "missed, with an error in a change of 11%, against a bar of 3.5% and 22% for predicting no change", "least_change_taken_as_resolved": "13%"}, "mean bond length": {"bar": "missed, with an error in a change of 2.7% among films, against a bar of 2% and 22% for predicting no change", "least_change_taken_as_resolved": "4%"}, "mean coordination number": {"bar": "missed, with an error in a change of 13% (15% among films), against a bar of 10% and 69% for predicting no change", "least_change_taken_as_resolved": "17%"}}, "failed": {"Tauc gap, between like materials": "an error in a change of 29%, against a bar of 9% and 24% for predicting no change"}}, "atoms_in_the_cell": {"Ge": 32, "S": 28, "Se": 30, "Te": 10}, "density_g_per_cm3": 3.748, "youngs_modulus_gpa": 15.02, "mean_coordination": 2.66, "mean_bond_length_angstrom": 2.356, "formation_energy_ev_per_atom": -0.198, "bulk_modulus_gpa": 11.128, "shear_modulus_gpa": 5.89, "failures": [], "structure_from_the_learned_potential": {"cubic_cell_side_angstrom": 14.32, "positions_angstrom": {"Ge": [[7.408, 12.162, 2.56], [4.068, 3.299, 6.816], [13.85, 9.213, 11.114], [4.299, 6.613, 5.237], [11.057, 3.785, 1.688], [4.343, 13.422, 11.95], [3.958, 11.785, 3.257], [8.611, 6.205, 9.389], [11.373, 0.833, 7.86], [6.73, 3.259, 8.345], [5.427, 12.15, 9.163], [7.154, 7.609, 5.303], [9.454, 10.274, 4.361], [1.569, 9.609, 6.049], [10.026, 11.677, 0.612], [1.986, 1.673, 11.462], [10.233, 7.734, 6.72], [13.536, 13.868, 6.058], [3.469, 1.179, 0.128], [10.654, 0.036, 10.944], [8.217, 14.318, 8.44], [11.84, 11.215, 11.894], [1.271, 7.413, 13.628], [7.9, 6.079, 12.752], [2.703, 10.472, 0.075], [0.874, 2.23, 8.128], [3.121, 10.065, 10.716], [4.487, 3.584, 1.481], [11.157, 0.671, 0.168], [7.761, 4.716, 1.006], [0.542, 12.28, 4.044], [4.664, 13.642, 6.36]], "S": [[12.504, 13.302, 11.472], [6.902, 12.7, 7.47], [9.624, 5.439, 2.015], [1.523, 0.682, 13.419], [6.803, 6.647, 0.3], [4.535, 2.961, 13.657], [2.564, 12.11, 11.498], [4.124, 1.173, 11.091], [9.406, 0.975, 6.788], [3.161, 1.908, 2.214], [5.874, 6.85, 3.639], [3.302, 4.608, 5.226], [6.263, 12.61, 11.179], [5.667, 7.138, 6.933], [13.708, 10.558, 12.897], [8.295, 13.07, 0.744], [9.127, 6.623, 5.113], [0.176, 10.149, 4.197], [9.873, 10.843, 12.866], [8.424, 4.596, 7.842], [1.255, 13.036, 6.061], [12.983, 13.539, 3.944], [11.242, 1.866, 9.802], [9.474, 12.937, 9.664], [7.474, 9.798, 5.299], [2.485, 1.703, 6.647], [8.774, 8.201, 8.358], [11.774, 3.918, 13.885]], "Se": [[13.002, 2.077, 13.925], [9.998, 7.156, 12.657], [4.614, 4.191, 8.936], [12.052, 12.87, 0.813], [12.194, 12.945, 7.738], [0.588, 0.619, 9.821], [11.978, 6.406, 7.578], [9.061, 12.578, 4.25], [13.921, 7.019, 11.968], [6.863, 9.937, 1.756], [8.116, 3.774, 13.2], [10.047, 1.661, 2.016], [2.392, 7.811, 4.52], [4.928, 9.83, 9.164], [7.256, 1.541, 9.918], [1.195, 9.531, 9.458], [1.052, 8.888, 1.111], [6.587, 3.363, 2.535], [6.69, 6.494, 10.761], [13.207, 1.952, 6.58], [5.574, 13.527, 3.072], [3.595, 13.39, 8.529], [4.795, 13.542, 14.255], [6.148, 2.287, 6.252], [11.217, 9.704, 5.804], [11.817, 9.741, 10.038], [9.437, 0.652, 12.824], [2.018, 12.793, 2.262], [9.863, 9.667, 1.998], [4.414, 9.823, 1.953]], "Te": [[1.203, 5.029, 0.38], [12.974, 3.995, 3.392], [14.034, 6.835, 5.955], [3.641, 8.318, 12.653], [3.408, 5.917, 1.75], [10.717, 5.616, 10.777], [12.92, 6.758, 3.484], [0.8, 4.673, 8.797], [1.444, 4.236, 11.542], [4.066, 10.957, 5.661]]}}, "structure_relaxed_by_dft": {"cubic_cell_side_angstrom": 14.49, "positions_angstrom": {"Ge": [[7.502, 12.172, 2.613], [4.359, 3.585, 7.014], [13.952, 9.319, 11.369], [3.979, 6.863, 5.503], [11.313, 3.643, 1.617], [4.331, 13.604, 12.247], [3.977, 11.959, 3.322], [9.058, 6.103, 9.378], [11.155, 1.571, 7.527], [7.073, 3.191, 8.283], [5.326, 12.138, 9.504], [6.893, 7.701, 5.325], [9.51, 10.084, 4.235], [1.394, 10.153, 6.317], [9.949, 11.768, 0.447], [2.035, 1.883, 11.637], [10.142, 7.214, 6.279], [13.952, 0.284, 6.179], [3.591, 1.44, 0.146], [10.558, 14.452, 10.842], [8.15, 14.251, 8.447], [11.89, 11.382, 11.963], [1.117, 7.504, 13.993], [8.37, 6.101, 12.819], [2.468, 10.588, 0.305], [1.175, 2.627, 8.348], [3.091, 10.139, 11.165], [4.699, 3.867, 1.454], [10.943, 0.541, 14.44], [8.131, 4.874, 0.973], [0.603, 12.807, 4.257], [4.508, 13.669, 6.71]], "S": [[12.465, 13.467, 11.478], [6.683, 12.571, 7.732], [10.058, 5.451, 1.985], [1.556, 1.169, 13.726], [7.25, 6.8, 0.166], [4.764, 3.158, 13.803], [2.577, 12.215, 11.923], [4.088, 1.093, 11.239], [9.061, 0.661, 6.706], [3.447, 2.162, 2.257], [5.399, 7.13, 3.769], [3.126, 4.78, 5.604], [6.253, 12.841, 11.425], [5.469, 7.524, 7.052], [13.706, 10.731, 13.096], [8.186, 13.116, 0.71], [8.565, 6.322, 4.954], [0.088, 10.684, 4.414], [9.89, 10.916, 12.878], [9.01, 4.282, 8.051], [1.398, 13.587, 6.205], [13.425, 14.269, 4.019], [10.847, 1.872, 9.847], [9.472, 12.9, 9.636], [7.561, 9.82, 5.315], [3.16, 1.827, 7.695], [9.103, 7.979, 8.124], [12.085, 3.778, 13.982]], "Se": [[12.904, 1.742, 13.83], [10.496, 7.122, 12.692], [5.271, 4.571, 8.96], [11.921, 12.979, 0.813], [12.447, 13.891, 7.678], [0.408, 1.15, 10.074], [11.649, 5.45, 6.677], [9.31, 12.43, 4.195], [14.106, 7.106, 12.196], [6.962, 9.957, 1.759], [8.463, 3.802, 13.381], [9.949, 1.684, 1.774], [1.996, 8.031, 5.004], [5.028, 9.797, 9.841], [7.056, 1.353, 9.799], [1.212, 9.705, 9.8], [0.774, 8.969, 1.294], [6.788, 3.781, 2.574], [7.191, 6.502, 10.8], [14.246, 2.647, 6.445], [5.754, 13.555, 3.367], [3.317, 13.041, 8.8], [4.779, 13.879, 0.058], [6.306, 2.561, 6.124], [11.357, 9.004, 5.218], [11.984, 9.822, 10.159], [9.252, 0.331, 12.802], [2.092, 13.11, 2.414], [9.567, 9.653, 1.746], [4.335, 10.029, 2.023]], "Te": [[1.222, 5.101, 0.496], [13.265, 3.336, 3.287], [13.894, 6.641, 6.207], [3.53, 8.459, 13.166], [3.443, 6.108, 1.791], [11.175, 5.605, 10.785], [14.248, 5.87, 3.459], [1.092, 5.068, 9.177], [2.51, 4.429, 11.464], [3.975, 11.113, 5.734]]}}, "run_times": ["melt and quench on a learned NEP in LAMMPS, and an anneal on PET-MAD-S 1.6, 6 runs (100 atoms): 1,600 to 1,652 s each on 4 vCPUs (AMD EPYC).", "r²SCAN+rVV10 relaxation in VASP, 6 runs (100 atoms): 249 to 2,885 s each on 16 vCPUs (AMD EPYC, Intel Xeon).", "r²SCAN response to a field in VASP, 4 runs (100 atoms): 2,132 to 4,322 s each on 16 vCPUs (AMD EPYC).", "r²SCAN+rVV10 force constants in VASP, 4 runs (100 atoms): 558 to 944 s each on 16 vCPUs (AMD EPYC, Intel Xeon).", "r²SCAN+rVV10 elastic constants in VASP, 6 runs (100 atoms): 989 to 2,012 s each on 16 vCPUs (AMD EPYC).", "HSE06 levels in VASP, 4 runs (100 atoms): 145 to 195 s each on 16 vCPUs (AMD EPYC, Intel Xeon).", "r²SCAN optical spectrum in VASP, 4 runs (100 atoms): 515 to 735 s each on 16 vCPUs (AMD EPYC, Intel Xeon)."]}